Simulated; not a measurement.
{"formula": "CaNb2O4", "space_group": "Pbcm", "property": "band gap", "method": {"name": "HSE06, without phonons or spin–orbit coupling, but for the values that name the coupling", "program": "dft", "known_error": "In our tests on 25 oxides of early transition metals to which it gave 2 to 4 eV, HSE06 missed the measured gap, mostly an edge of absorption, by 0.4 eV on average, and was usually too wide."}, "notes": ["HSE06's band edges were sought on its k-mesh, at points where the ground state's bands lie at or near their edges, and where its own levels pointed to a narrower gap. So a place that symmetry doesn't fix is usually taken from those bands, and is only rough.", "Coordinates of k are in the reciprocal axes of the conventional cell."], "values": {"band_gap_eV": 2.09, "gap_type": "indirect", "valence_top_at": "Γ", "conduction_bottom_at": "near k = (0, 0, 0.33)", "least_direct_gap_eV": 2.35, "least_direct_gap_at": "near k = (0, 0, 0.08)", "band_gap_with_spin_orbit_eV": 2.09}, "structure": {"cell": {"a": 5.058, "b": 11.896, "c": 5.844}, "sites": [["Ca", "4d", 0.1914, 0.0038, 0.25], ["Nb", "4c", 0.3441, 0.25, 0], ["Nb", "4d", 0.1596, 0.7463, 0.25], ["O", "4d", 0.4859, 0.8565, 0.25], ["O", "4d", 0.494, 0.6401, 0.25], ["O", "8e", 0.0075, 0.1378, 0.5043]], "relaxed_in": "r²SCAN", "starting_structure": "a measured one from the Crystallography Open Database"}, "ground_state": {"method": "r²SCAN", "program": "dft", "energy_above_hull_meV_per_atom": 0, "band_gap_eV": 1.52, "magnetic_order": "none"}, "notes_on_the_results": {"notes": ["Spin–orbit coupling doesn't change the gap in r²SCAN on this structure, and so is taken not to change HSE06's."]}, "run_times": {"this_property": ["HSE06 single point with band energies (28 atoms, 24 k-points, bands at 3 k-points): 2.8 min on 16 vCPUs (AMD EPYC).", "r²SCAN+SOC single point with band energies (28 atoms, 24 k-points, with a search for the band edges): 13 min on 16 vCPUs (AMD EPYC).", "Together these used 4.1 vCPU-hours.", "Of these, the runs added for a study of the band edges with spin–orbit coupling used 3.4 vCPU-hours."]}}